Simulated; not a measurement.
{"material": "amorphous SiO₂/largely crystalline HfO₂ with an oxide layer of 75% Pb and 25% Sm", "family": "dipole layers between amorphous silica and largely crystalline hafnia", "design": {"dopant": "Pb", "codopant": "Sm", "share": 25}, "added_cations_1e14_per_cm2": {"Pb": 5.44, "Sm": 1.81}, "method": "Learned potentials made this structure. NEP89 quenched the two films, and PET-MAD relaxed them, and then, with every mass set to 25 u, melted the middle of the stack at 5000 K, held it at 3200 K for 4.5 ps, cooled it to 1400 K in 9 ps and then to 100 K, and relaxed it. r²SCAN in our DFT code at 500 eV (PAW, Γ point, dipole correction) then relaxed it for up to 12 steps, towards 0.12 eV/Å. Atoms tagged 0 stayed where the potentials put them, and those tagged 2 moved as one body. The undoped stacks' and crystalline oxides' values were calculated beforehand in our DFT code, with the same PAW files. A threshold shift is the vacuum step of a blank, which is the same stack with a layer of HfO₂, less this stack's. The learned potential is poor for open 4f shells, so it melted Y in place of Sm, and only the DFT relaxation tells the two apart. There Sm is trivalent, with its 4f electrons held in the core, so their levels are left out of the gap.", "check_against_measurements": "This method missed its check: for six elements, differences between mean shifts were 0.32 V off, where 0.25 was allowed and predicting no change gives 0.44. That supports a large change's direction, and not its size. The other quantities are unchecked. No measured shift was compared for Pb. No measured shift was compared for Sm.", "limits": "There is no silicon channel, gate metal or fixed charge, and the layer was put at the interface by hand. The potentials have no explicit long-range electrostatics. PET-MAD's energies favour large dipoles more than r²SCAN's do, so it probably exaggerates differences between layers. The slab's free faces can set its gap. The melt's height is fixed by an assumed volume for each oxide, which the added thickness mostly repeats.", "note": "This is one small glass. Its step scatters from glass to glass by 0.6 to 1.2 V, depending on the layer, so only the mean of many is a prediction. A state's shares are as our DFT code divides it among the atoms, and another division would give other shares.", "caution": "Some of these results are doubtful; see the notes after them.", "zero_of_the_shifts": "The blank only adds HfO₂ to HfO₂, which should shift nothing, yet its vacuum step lies 0.26 ± 0.05 V from that of the stack with no layer, for an unknown cause. So the zero of these shifts is unsure by about that much, and those from the blank were mostly more negative than the measured ones.", "threshold_shift_of_all_cells_V": {"mean": -0.701, "standard_error": 0.072, "cells": 126, "mean_from_the_stack_with_no_layer": -0.436}, "r2SCAN": {"vacuum_step_hafnia_less_silica_eV": -1.163, "slab_gap_eV": 3.536, "highest_filled_state_shares": {"Si": 0.0, "O": 0.72, "Hf": 0.05, "Pb": 0.23, "Sm": 0.0}, "lowest_empty_state_shares": {"Si": 0.02, "O": 0.4, "Hf": 0.02, "Pb": 0.48, "Sm": 0.08}, "threshold_shift_V": -0.979, "largest_force_left_eV_per_angstrom": 0.094, "dopants": {"Pb": {"effective_coordination_number": 3.72, "oxygen_bond_angstrom": 2.393, "share_of_its_oxygens_on_Si": 0.55, "share_of_its_oxygens_on_Hf": 0.55}, "Sm": {"effective_coordination_number": 4.15, "oxygen_bond_angstrom": 2.222, "share_of_its_oxygens_on_Si": 0.78, "share_of_its_oxygens_on_Hf": 0.11}}, "Si_O_Si_bridges": 39, "oxygens_on_one_Si": 18, "O_O_bonds": 0}, "structure_from_the_learned_potentials": {"cell_angstrom": [10.5, 10.5, 30.0], "elements": "Si Si O O O Si O Si Si O O Si O O Si O O O O O O Si O O Si Si Si Si O O O Si O O O O Si O Si O O O O O Si O O O Si O O Si O Si O O Si O O O Si O Si O O O O O Si O Si O Hf O Hf O O O O O O O O O Hf Hf Hf Hf O O O O O O O Hf Hf Hf O O O O O Hf Hf O O O O Hf O Hf O O O Hf O Hf Hf O Hf O O Hf O O O O Hf Hf Hf O Hf O O O O O Hf O Hf O O O O O O O O Pb O Pb Pb Sm O O O Sm Pb Pb Pb", "tags": "11010011101110000100101101000010011000100000001101111100010111110011101111111111112121212122211211222122222122221212212212121221212111212111122211111111111111111", "positions_angstrom": [[7.506, 5.699, 14.555], [5.768, 7.546, 9.712], [6.332, 1.3, 5.361], [4.072, 4.003, 11.676], [5.314, 8.679, 8.568], [4.929, 1.329, 6.214], [4.009, 1.39, 12.089], [7.477, 2.81, 10.298], [2.714, 0.827, 17.485], [9.841, 3.925, 7.088], [5.815, 2.521, 10.262], [7.99, 0.148, 15.854], [1.426, 3.653, 11.669], [1.359, 10.039, 5.607], [8.41, 9.022, 7.555], [3.289, 8.158, 5.788], [5.456, 6.79, 6.584], [5.937, 5.592, 15.037], [3.045, 9.826, 7.8], [9.927, 9.384, 7.126], [4.508, 6.632, 10.144], [8.284, 3.799, 7.55], [3.007, 2.379, 9.957], [1.622, 10.134, 17.631], [10.483, 0.13, 6.253], [0.673, 10.404, 11.759], [7.74, 1.018, 6.135], [6.879, 6.454, 7.279], [4.402, 2.863, 6.295], [0.426, 1.409, 7.123], [0.733, 1.39, 11.167], [3.821, 6.833, 6.567], [3.861, 0.31, 5.524], [7.768, 3.701, 11.595], [8.211, 4.238, 14.521], [8.003, 7.577, 6.95], [0.567, 2.962, 7.514], [3.082, 6.84, 8.045], [1.446, 2.599, 10.416], [7.867, 2.301, 7.122], [8.279, 9.181, 9.147], [9.19, 0.723, 5.382], [6.716, 6.516, 8.898], [3.444, 5.372, 5.94], [4.472, 10.071, 8.574], [1.948, 3.514, 6.94], [0.136, 3.25, 14.935], [4.307, 10.37, 10.127], [2.856, 9.693, 6.17], [7.735, 6.614, 13.255], [8.266, 1.378, 9.988], [3.463, 5.828, 9.231], [6.601, 7.691, 11.05], [9.078, 3.17, 15.426], [8.104, 3.951, 9.141], [0.556, 2.949, 9.132], [3.469, 4.04, 6.89], [2.175, 9.828, 11.53], [7.447, 10.14, 6.917], [0.442, 10.442, 13.382], [4.335, 2.557, 10.947], [4.492, 9.352, 12.659], [2.616, 4.778, 11.762], [8.034, 6.646, 15.839], [3.98, 4.497, 8.395], [5.157, 0.792, 7.748], [2.32, 5.514, 10.322], [7.422, 10.12, 11.634], [3.744, 10.296, 11.647], [7.414, 4.981, 6.854], [8.426, 10.267, 10.426], [9.926, 9.75, 10.973], [7.553, 6.845, 20.455], [2.982, 4.44, 16.596], [7.512, 1.105, 20.495], [5.831, 5.522, 20.588], [0.669, 4.2, 18.69], [5.333, 8.378, 16.675], [0.569, 8.116, 18.641], [0.427, 10.077, 20.22], [5.928, 2.622, 21.002], [8.192, 4.969, 19.584], [2.427, 9.553, 24.631], [5.984, 8.006, 21.025], [2.425, 2.869, 23.105], [6.229, 3.992, 19.421], [5.925, 8.118, 23.111], [2.3, 9.126, 19.385], [4.176, 6.714, 22.625], [5.756, 0.215, 20.123], [9.427, 9.549, 24.635], [7.675, 9.236, 22.818], [2.425, 1.493, 24.578], [7.042, 7.611, 18.548], [2.911, 1.475, 16.052], [4.178, 0.203, 24.202], [6.271, 6.732, 16.861], [9.948, 9.935, 18.456], [2.426, 6.743, 24.58], [0.676, 9.236, 22.815], [0.678, 6.715, 22.624], [9.515, 2.464, 20.88], [0.675, 3.986, 22.812], [5.926, 2.87, 23.105], [7.677, 0.202, 24.204], [2.423, 4.301, 24.632], [7.674, 6.716, 22.624], [3.157, 5.505, 19.601], [4.174, 1.465, 22.621], [7.676, 5.453, 24.204], [0.678, 1.464, 22.619], [9.426, 2.868, 23.105], [2.453, 5.522, 13.152], [5.927, 4.297, 24.634], [8.143, 10.075, 19.349], [4.175, 5.453, 24.206], [7.677, 1.464, 22.62], [5.855, 9.51, 18.303], [0.676, 5.452, 24.203], [9.426, 6.74, 24.578], [0.902, 1.472, 20.447], [4.176, 3.987, 22.817], [2.405, 7.812, 20.973], [9.426, 8.118, 23.109], [4.139, 8.264, 19.073], [4.179, 9.239, 22.814], [9.426, 1.488, 24.574], [9.262, 7.688, 20.953], [2.427, 8.119, 23.108], [4.144, 1.518, 20.3], [0.677, 0.203, 24.201], [5.771, 4.96, 17.679], [4.26, 6.873, 20.534], [2.722, 0.156, 20.618], [5.925, 9.547, 24.639], [4.506, 3.002, 18.854], [9.426, 4.299, 24.632], [2.48, 2.77, 20.968], [9.353, 3.337, 18.844], [7.489, 2.412, 18.976], [2.656, 3.969, 18.528], [5.927, 1.487, 24.572], [7.676, 3.987, 22.815], [5.923, 6.738, 24.58], [8.982, 3.765, 16.929], [10.162, 1.466, 18.625], [4.063, 0.241, 18.234], [0.489, 6.656, 15.601], [2.225, 1.906, 18.649], [9.815, 8.578, 14.421], [9.345, 9.873, 16.467], [8.338, 5.808, 11.096], [0.583, 6.325, 20.441], [1.556, 5.005, 14.997], [8.43, 1.675, 15.389], [7.669, 9.707, 14.579], [6.819, 0.175, 16.967], [6.503, 8.764, 12.924], [5.02, 3.547, 16.004], [1.785, 1.696, 14.078], [9.863, 6.418, 17.411]]}, "structure_after_r2SCAN": {"cell_angstrom": [10.5, 10.5, 30.0], "elements": "Si Si O O O Si O Si Si O O Si O O Si O O O O O O Si O O Si Si Si Si O O O Si O O O O Si O Si O O O O O Si O O O Si O O Si O Si O O Si O O O Si O Si O O O O O Si O Si O Hf O Hf O O O O O O O O O Hf Hf Hf Hf O O O O O O O Hf Hf Hf O O O O O Hf Hf O O O O Hf O Hf O O O Hf O Hf Hf O Hf O O Hf O O O O Hf Hf Hf O Hf O O O O O Hf O Hf O O O O O O O O Pb O Pb Pb Sm O O O Sm Pb Pb Pb", "tags": "11010011101110000100101101000010011000100000001101111100010111110011101111111111112121212122211211222122222122221212212212121221212111212111122211111111111111111", "positions_angstrom": [[7.62, 5.883, 14.664], [5.774, 7.552, 9.719], [6.332, 1.3, 5.361], [4.076, 4.058, 11.637], [5.314, 8.679, 8.568], [4.929, 1.329, 6.214], [4.014, 1.443, 12.066], [7.479, 2.825, 10.294], [2.866, 1.139, 17.558], [9.841, 3.925, 7.088], [5.815, 2.557, 10.244], [8.128, 0.372, 15.941], [1.45, 3.715, 11.675], [1.359, 10.039, 5.607], [8.41, 9.022, 7.555], [3.289, 8.158, 5.788], [5.456, 6.79, 6.584], [6.066, 5.792, 15.188], [3.045, 9.826, 7.8], [9.927, 9.384, 7.126], [4.523, 6.617, 10.137], [8.284, 3.799, 7.55], [2.999, 2.41, 9.951], [1.776, 10.444, 17.73], [10.483, 0.13, 6.253], [0.673, 10.476, 11.763], [7.74, 1.018, 6.135], [6.879, 6.454, 7.279], [4.402, 2.863, 6.295], [0.426, 1.409, 7.123], [0.719, 1.475, 11.216], [3.821, 6.833, 6.567], [3.861, 0.31, 5.524], [7.774, 3.691, 11.608], [8.336, 4.43, 14.628], [8.003, 7.577, 6.95], [0.567, 2.962, 7.514], [3.082, 6.84, 8.045], [1.446, 2.649, 10.428], [7.867, 2.301, 7.122], [8.279, 9.181, 9.147], [9.19, 0.723, 5.382], [6.716, 6.516, 8.898], [3.444, 5.372, 5.94], [4.472, 10.071, 8.574], [1.948, 3.514, 6.94], [0.279, 3.435, 14.996], [4.314, 10.382, 10.126], [2.856, 9.693, 6.17], [7.807, 6.727, 13.315], [8.259, 1.394, 9.964], [3.472, 5.834, 9.22], [6.576, 7.728, 11.071], [9.234, 3.386, 15.524], [8.104, 3.951, 9.141], [0.556, 2.949, 9.132], [3.469, 4.04, 6.89], [2.164, 9.901, 11.493], [7.447, 10.14, 6.917], [0.465, 10.519, 13.385], [4.336, 2.605, 10.924], [4.44, 9.432, 12.706], [2.63, 4.848, 11.733], [8.182, 6.884, 15.892], [3.98, 4.497, 8.395], [5.157, 0.792, 7.748], [2.303, 5.551, 10.285], [7.457, 10.156, 11.635], [3.732, 10.349, 11.64], [7.414, 4.981, 6.854], [8.444, 10.291, 10.41], [9.95, 9.812, 10.949], [7.745, 7.152, 20.566], [3.236, 4.705, 16.769], [7.704, 1.408, 20.605], [6.028, 5.836, 20.737], [0.849, 4.525, 18.788], [5.484, 8.638, 16.768], [0.759, 8.403, 18.744], [0.63, 10.371, 20.309], [6.119, 2.915, 21.13], [8.385, 5.273, 19.713], [2.621, 9.841, 24.751], [6.181, 8.318, 21.137], [2.619, 3.157, 23.225], [6.424, 4.304, 19.58], [6.119, 8.406, 23.231], [2.482, 9.434, 19.479], [4.369, 7.002, 22.745], [5.942, 0.527, 20.194], [9.621, 9.837, 24.756], [7.869, 9.524, 22.938], [2.619, 1.78, 24.698], [7.217, 7.906, 18.642], [3.01, 1.768, 16.103], [4.371, 0.491, 24.323], [6.441, 7.009, 16.966], [10.13, 10.246, 18.552], [2.62, 7.031, 24.701], [0.87, 9.524, 22.935], [0.872, 7.003, 22.744], [9.697, 2.754, 20.993], [0.869, 4.274, 22.933], [6.12, 3.157, 23.226], [7.871, 0.49, 24.324], [2.617, 4.589, 24.752], [7.868, 7.004, 22.745], [3.361, 5.816, 19.733], [4.368, 1.753, 22.742], [7.87, 5.74, 24.324], [0.872, 1.752, 22.74], [9.62, 3.156, 23.225], [2.502, 5.652, 13.087], [6.121, 4.585, 24.754], [8.357, 10.39, 19.482], [4.369, 5.741, 24.326], [7.871, 1.752, 22.741], [5.989, 9.785, 18.403], [0.87, 5.74, 24.323], [9.62, 7.027, 24.698], [1.089, 1.764, 20.562], [4.37, 4.275, 22.937], [2.599, 8.129, 21.085], [9.62, 8.406, 23.229], [4.325, 8.569, 19.186], [4.373, 9.527, 22.934], [9.62, 1.776, 24.694], [9.456, 7.985, 21.067], [2.621, 8.407, 23.228], [4.339, 1.814, 20.426], [0.871, 0.491, 24.321], [5.978, 5.263, 17.849], [4.454, 7.186, 20.662], [2.912, 0.462, 20.712], [6.119, 9.835, 24.76], [4.703, 3.298, 18.986], [9.62, 4.587, 24.752], [2.667, 3.072, 21.067], [9.541, 3.638, 18.95], [7.676, 2.724, 19.1], [2.844, 4.268, 18.682], [6.121, 1.775, 24.693], [7.87, 4.275, 22.935], [6.117, 7.026, 24.7], [9.178, 4.008, 17.02], [10.352, 1.771, 18.739], [4.223, 0.541, 18.286], [0.691, 6.931, 15.733], [2.403, 2.215, 18.735], [9.87, 8.735, 14.503], [9.474, 10.088, 16.565], [8.293, 5.823, 11.152], [0.778, 6.64, 20.546], [1.769, 5.225, 15.099], [8.587, 1.896, 15.496], [7.776, 9.948, 14.663], [6.978, 0.438, 17.069], [6.508, 8.846, 13.03], [5.254, 3.719, 16.271], [1.814, 1.795, 14.105], [10.045, 6.734, 17.525]]}, "notes_on_the_results": {"known_limit": "Where our DFT code holds a lanthanide's 4f shell in the core, it uses pslibrary's PAW files with an added f projector. That projector was set by agreement with VASP, so a repeat in VASP isn't wholly independent. "}, "run_times": ["melt and quench of 2 cells with the learned potential PET-MAD, 64 runs (161 atoms): 2,015 to 6,331 s each on 4 vCPUs (AMD EPYC, Intel Xeon).", "r²SCAN relaxation in our DFT code, 127 runs (161 atoms): 126 to 974 s each on 16 vCPUs (AMD EPYC, Intel Xeon).", "HSE06 single point in our DFT code, 4 runs (161 atoms): 677 to 1,255 s each on 16 vCPUs (AMD EPYC, Intel Xeon)."]}